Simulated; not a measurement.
{"formula": "Pb2Br3Cl", "space_group": "P3m1", "property": "orbital make-up of the electronic states", "method": {"name": "r²SCAN+rVV10, with Löwdin's projections of the states", "program": "our DFT code", "known_error": "In our tests on 61 crystals, our DFT code and VASP agreed within 0.05 eV on a centre and 1 point on a share nine times in ten, but another choice of orbitals often changes a share by 10 to 60% of itself, and typically moves a centre by 0.1 eV, or by 0.3 for an early metal's d and 0.7 for a metal's p."}, "notes": ["Our DFT code projects the states on free atoms' orbitals, made orthogonal by Löwdin's method, and our own script averages over energy, so counts and shares are approximate.", "A shell's centre is the mean energy of the middle 80% of its filled states, over all its element's atoms, and its marks are the means around their 10% and 90% points. Its count includes its share of the bonds, so a formally empty shell has one too.", "Energies are from the valence-band top, and states are counted down to −17 eV. A shell may have gaps between its marks, so its centre is a mean and needn't be a level. Weight in a distant band can pull a mark far out, and the centre too.", "The shares of the highest filled and the lowest empty state are means over any states that are degenerate with them. Those within 0.3 eV can differ, since a flatter band nearby can outweigh that state.", "The rest of the states lies in shells that aren't named, such as most elements' outer s, or in no orbital, as between the atoms.", "These states are calculated without spin–orbit coupling, which would split Br 4p and Pb 6p.", "The remaining notes are on the crystal's structure and ground state.", "Without spin–orbit coupling, the gap in r²SCAN+rVV10 of a halide of Tl or Pb is typically about 10% too narrow.", "With spin–orbit coupling a gap in r²SCAN+rVV10 is usually too narrow, so it needn't be nearer the real one than the gap without."], "caution": "The crystal's structure or ground state is in some doubt; see the notes after the results.", "values": {"filled_shells": {"Pb 6s": {"electrons_per_atom": 2.0, "centre_eV": -6.3, "lower_mark_eV": -7.5, "upper_mark_eV": -0.4}, "Pb 6p": {"electrons_per_atom": 1.3, "centre_eV": null, "lower_mark_eV": null, "upper_mark_eV": -1.7}, "Br 4p": {"electrons_per_atom": 5.4, "centre_eV": -1.59, "lower_mark_eV": -3.2, "upper_mark_eV": -0.4}, "Cl 3p": {"electrons_per_atom": 5.5, "centre_eV": -2.09, "lower_mark_eV": -3.5, "upper_mark_eV": -0.7}}, "shares_within_0.3_eV_of_the_valence_band_top_percent": {"Br 4p": 76, "Pb 6s": 17, "Cl 3p": 6, "Pb 6p": 1, "the rest": 1}, "shares_within_0.3_eV_of_the_conduction_band_bottom_percent": {"Pb 6p": 83, "Br 4p": 3, "Cl 3p": 1, "the rest": 13}, "shares_of_the_highest_filled_state_percent": {"Br 4p": 82, "Pb 6s": 17, "Cl 3p": 1}, "shares_of_the_lowest_empty_state_percent": {"Pb 6p": 84, "Cl 3p": 1, "the rest": 15}}, "structure": {"cell": {"a": 4.392, "c": 24.395}, "sites": [["Pb", "1a", 0, 0, 0], ["Pb", "1a", 0, 0, 0.226], ["Pb", "1b", "1/3", "2/3", 0.4839], ["Pb", "1b", "1/3", "2/3", 0.7421], ["Br", "1a", 0, 0, 0.4152], ["Br", "1a", 0, 0, 0.6733], ["Br", "1b", "1/3", "2/3", 0.9311], ["Br", "1c", "2/3", "1/3", 0.2948], ["Br", "1c", "2/3", "1/3", 0.5527], ["Br", "1c", "2/3", "1/3", 0.8107], ["Cl", "1b", "1/3", "2/3", 0.1671], ["Cl", "1c", "2/3", "1/3", 0.0588]], "relaxed_in": "r²SCAN+rVV10", "starting_structure": "a calculated one from the Open Quantum Materials Database"}, "ground_state": {"method": "r²SCAN+rVV10", "program": "our DFT code", "energy_above_hull_meV_per_atom": 64, "magnetic_order": "none"}, "notes_on_the_results": {"notes": ["Part of Pb 6p lies far down, among the s bands, which pull its lower mark down to −14.0 eV, and can pull its centre too, which comes out at −3.82 eV, so neither is given as a value.", "The remaining notes are on the crystal's structure and ground state.", "The crystal's relaxation moved far from the starting structure.", "Another structure of this formula, one from OQMD in space group C2/m, lies 27 meV per atom below the crystal."]}, "run_times": {"this_property": ["Our DFT code, r²SCAN+rVV10 single point with density of states (12 atoms, 147 k-points, 675-point k-mesh for the density of states): 22 s on 16 vCPUs (AMD EPYC)."]}}